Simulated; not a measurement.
{"formula": "Sc5NS4", "space_group": "I4/m", "property": "plasma frequency and Fermi velocity", "method": {"name": "r²SCAN", "program": "The DFT code and BoltzTraP2 26.3.1", "known_error": "In our tests on 28 metals, its plasma frequencies missed the measured ones by 13% in the median and were mostly too high, most of all in the magnets Fe and FeSn, at 1.7 and 2.6 times the measured."}, "notes": ["BoltzTraP2 interpolated the bands from 1352 irreducible k-points. The sums over the Fermi surface are at 300 K, without spin–orbit coupling. The plasma frequency is Drude's, unscreened. All electrons are taken to have one mean free path λ, which isn't calculated. Correlations that make electrons heavier are left out."], "structure": {"cell": {"a": 8.046, "c": 5.105}, "sites": [["Sc", "2a", 0, 0, 0], ["Sc", "8h", 0.238, 0.4103, 0], ["N", "2b", 0, 0, 0.5], ["S", "8h", 0.094, 0.6967, 0]], "relaxed_in": "r²SCAN", "starting_structure": "a calculated one from the Alexandria database"}, "values": {"plasma_frequency_eV": 4.15, "rms_fermi_velocity_1e5_m_per_s": 4.74, "resistivity_times_mean_free_path_1e-16_ohm_m2": 14.8, "lowest_plasma_frequency_eV": 3.58, "highest_plasma_frequency_eV": 5.1, "resistivity_times_mean_free_path_along_best_axis_1e-16_ohm_m2": 11.6, "resistivity_times_mean_free_path_along_worst_axis_1e-16_ohm_m2": 17.2}, "ground_state": {"method": "r²SCAN", "program": "dft", "energy_above_hull_meV_per_atom": 80, "magnetic_order": "none"}, "notes_on_the_results": {"notes": ["The plasma frequency is 3.58 eV in the ab plane and 5.10 along c, with a root mean square of 4.15. On their own k-mesh, these sums have 0.49 states per eV and atom at the Fermi level.", "The resistivity times λ is 17.2 × 10⁻¹⁶ Ω m² in the ab plane and 11.6 along c, with a harmonic mean of 14.8."]}, "run_times": {"this_property": ["r²SCAN single point with band energies (10 atoms, 256 k-points, bands at 75 k-points): 15 s on 4 vCPUs (AMD EPYC).", "r²SCAN single point with band energies, 6 runs (10 atoms, 256 k-points): from 9 s (bands at 320 k-points) to 22 s (bands at 1,352 k-points) on 16 vCPUs (AMD EPYC), summing to 82 s.", "BoltzTraP2, band interpolation and Boltzmann transport, 4 runs (10 atoms, 5 bands): from 5 s (75 irreducible k-points) to 14 s (1,352 irreducible k-points) on 4 vCPUs (AMD EPYC), summing to 31 s.", "Together these used 25 vCPU-minutes."]}}